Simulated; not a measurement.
{"formula": "NiGa2S4", "space_group": "P-3m1", "property": "lattice thermal conductivity", "of": {"temperature_K": 600}, "method": {"name": "the phonons' Boltzmann equation with three-phonon, four-phonon and isotope scattering but none by spins, and wave-like tunnelling between branches, on forces from r²SCAN+rVV10", "program": "The DFT code, phono3py 4.13 and FourPhonon 1.3, with our own scripts for the force constants", "known_error": "In our test of r²SCAN+rVV10 near 300 K on 14 crystals of layers or chains, and none of molecules, it was typically a factor of 1.4 from the measured value, and mostly too high. None of those was a metal or a magnet, or held hydrogen."}, "notes": ["The crystal is taken as perfectly ordered, and any mixing of its elements on one kind of site, as in a solid solution, would usually lower the conductivity, and greatly if their masses differ widely.", "The conductivity is a mean over directions, for the perfect lattice as it is at 0 K, whether or not that survives to this temperature.", "The force constants were fitted to the forces in 28 randomly displaced supercells, with Born charges found by perturbation theory with PBEsol+U, on the crystal as relaxed in that, with a U of 6.2 eV on Ni.", "Across weak bonds the value is the least sure: in three layered crystals, other random supercells moved it by 11 to 24%, and the ratio of the best direction to the worst by up to 37%.", "The strongest bonds set the cubic forces' share, which says little of a loosely held atom.", "The carriers' medians are weighted by the heat that each mode carries, and that of the free path needn't be the product of the other two. These medians follow whichever modes still carry the heat, so more scattering can raise them.", "The carriers' speed along a direction is only its part that way, and the figures that name no direction are of the mean.", "Branches are counted from the lowest at each wavevector.", "The phonons' mesh has 1,805 wavevectors, and a listed mode's share of the heat is that of all its equivalent wavevectors together. The modes nearest Γ also stand for the longer waves that the mesh misses, so their shares, and those of the lowest frequencies, depend on the mesh.", "Tunnelling between branches is in the conductivity, and is left out of the shares of the heat and of the medians.", "The grains' walls are taken to scatter every phonon. The values by axis within one grain have the bulk crystal's tunnelling.", "An element's sites are numbered in the order in which the structure lists them.", "The heat capacity and the diffusivity too are the vibrations' alone.", "Wavevectors q are in the reciprocal axes of the conventional cell.", "The remaining notes are on the crystal's structure and ground state.", "Without a U, the gap in r²SCAN+rVV10 of a compound with moments on an open d shell can be several times too narrow.", "r²SCAN+rVV10 can choose the wrong magnetic order, or give one to a crystal that really has none."], "caution": "The crystal's structure or ground state is in some doubt; see the notes after the results.", "structure": {"cell": {"a": 3.612, "c": 12.022}, "sites": [["Ni", "1a", 0, 0, 0], ["Ga", "2d", "1/3", "2/3", 0.2818], ["S", "2d", "1/3", "2/3", 0.0991], ["S", "2d", "1/3", "2/3", 0.6327]], "relaxed_in": "r²SCAN+rVV10", "starting_structure": "a calculated one from the Materials Project"}, "values": {"conductivity_W_per_m_K": 8.4, "conductivity_by_axis_W_per_m_K": {"a": 12, "b": 12, "c": 1.4}, "isotopically_pure_conductivity_W_per_m_K": 8.5, "conductivity_in_100_nm_grains_W_per_m_K": 5.3, "conductivity_by_axis_within_one_100_nm_grain_W_per_m_K": {"a": 7.6, "b": 7.6, "c": 0.61}, "frequency_below_which_heat_is_carried_in_100_nm_grains_cm-1": {"50%": 84, "90%": 136}, "percent_of_heat_by_the_lowest_three_branches_in_100_nm_grains": 55, "lattice_thermal_diffusivity_mm2_per_s": 4.1, "isochoric_heat_capacity_MJ_per_m3_K": 2.07, "heat_carriers": {"median_free_path_nm": 34, "median_speed_km_per_s": 2.8, "median_lifetime_ps": 11, "percent_of_heat_capacity_that_carries_half_the_heat": 1.7}, "heat_carriers_along_the_best_direction": {"median_speed_km_per_s": 2.3, "median_lifetime_ps": 11, "percent_of_heat_capacity_that_carries_half_the_heat": 1.3}, "heat_carriers_along_the_worst_direction": {"median_speed_km_per_s": 2.3, "median_lifetime_ps": 85, "percent_of_heat_capacity_that_carries_half_the_heat": 0.04}, "frequency_below_which_heat_is_carried_cm-1": {"50%": 64, "90%": 124}, "percent_of_heat_by_frequency_cm-1": {"0 to 20": 6, "20 to 40": 30, "40 to 60": 10, "60 to 80": 18, "80 to 100": 15, "100 to 120": 10, "120 to 140": 6, "140 to 160": 2, "over 160": 4}, "percent_of_heat_by_branch": {"1": 20, "2": 22, "3": 23, "4": 10, "5": 7, "6": 7, "7 to 21": 11}, "modes_that_carry_the_most_heat": [{"branch": 3, "at": "q = (1/19, 0, 0)", "equivalent_wavevectors": 6, "frequency_cm-1": 32, "speed_km_per_s": 5.7, "lifetime_ps": 74, "percent_of_heat": 5.4}, {"branch": 2, "at": "q = (1/19, 0, 0)", "equivalent_wavevectors": 6, "frequency_cm-1": 20, "speed_km_per_s": 3.4, "lifetime_ps": 140, "percent_of_heat": 3.6}, {"branch": 3, "at": "q = (1/19, 0, 1/5)", "equivalent_wavevectors": 6, "frequency_cm-1": 34, "speed_km_per_s": 5.2, "lifetime_ps": 64, "percent_of_heat": 3.4}, {"branch": 3, "at": "q = (0, 1/19, 1/5)", "equivalent_wavevectors": 6, "frequency_cm-1": 34, "speed_km_per_s": 5.2, "lifetime_ps": 42, "percent_of_heat": 2.3}, {"branch": 2, "at": "q = (0, 1/19, 1/5)", "equivalent_wavevectors": 6, "frequency_cm-1": 21, "speed_km_per_s": 3.1, "lifetime_ps": 110, "percent_of_heat": 2.2}, {"branch": 1, "at": "q = (1/19, 0, 0)", "equivalent_wavevectors": 6, "frequency_cm-1": 11, "speed_km_per_s": 2.3, "lifetime_ps": 120, "percent_of_heat": 1.5}, {"branch": 1, "at": "q = (0, 1/19, 1/5)", "equivalent_wavevectors": 6, "frequency_cm-1": 21, "speed_km_per_s": 2.6, "lifetime_ps": 100, "percent_of_heat": 1.4}, {"branch": 2, "at": "q = (1/19, 0, 1/5)", "equivalent_wavevectors": 6, "frequency_cm-1": 22, "speed_km_per_s": 3.1, "lifetime_ps": 67, "percent_of_heat": 1.3}], "heat_capacity_weighted_anharmonic_linewidth_percent_of_frequency": 1.9, "cubic_forces_at_classical_thermal_displacements_percent_of_harmonic": 24, "four_phonon_percent_of_heat_carrying_phonons_scattering": 10, "tunnelling_percent_of_conductivity": 1}, "ground_state": {"method": "r²SCAN+rVV10", "program": "dft", "energy_above_hull_meV_per_atom": 0, "magnetic_order": "antiferromagnetic"}, "notes_on_the_results": {"notes": ["The forces are those of the antiferromagnetic state that was calculated, at 0 K. Its spins then have less symmetry than the crystal, so the fit averages the force constants over their domains, and misses the harmonic forces by 2.1%. Heat that the spins carry is left out, and so is their scattering of phonons. That scattering would lower the lattice's part, above all where the spins are disordered. In our test at 300 K, MnF₂, MnO and MnTe, and NiO and Fe₂O₃ with a U, came out at 0.7 to 1.4 times their measured conductivities, but Cr₂O₃ at 3.4 times.", "The conductivity would be 12% higher without four-phonon scattering, and 6% lower in the relaxation-time approximation.", "Our own correction for the longest sound waves, which phono3py's mesh samples poorly, gives 10% of the conductivity.", "By the fitted force constants, the lowest optical mode at Γ is 46 cm⁻¹, moving the atoms mostly perpendicular to c, with 70% of its kinetic energy on Ga and 30% on S (29% on S2); and the lowest mode of the waves that double the cell, at A, is 17 cm⁻¹, moving the atoms mostly perpendicular to c, with 40% of its kinetic energy on S (23% on S1 and 17% on S2), 38% on Ga and 22% on Ni. Under 40 cm⁻¹ the fit can be off by tens of cm⁻¹, and can hide a weak instability.", "A separate calculation of its harmonic spectrum, by frozen waves, found no imaginary mode at its own wavevectors.", "The remaining notes are on the crystal's structure and ground state.", "Learned potentials relaxed some other structures of this formula and put them higher, and DFT didn't calculate them, so one may still be lower.", "In rougher runs, whose k-points may differ, another magnetic order has nearly the lowest one's energy, and a gap in r²SCAN+rVV10 that is about 0.4 eV wider.", "In its magnetic order, a distortion shifts atoms by up to 0.02 Å, which is averaged out in the structure that is given."]}, "run_times": {"this_property": ["Drawing of randomly displaced supercells: 1 s on 4 vCPUs (Intel Xeon).", "r²SCAN+rVV10 single point, 32 runs (spin-polarised): from 38 s (84 atoms, 5 k-points) to 2.9 min (140 atoms, 2×2×2 k-mesh) on 16 vCPUs (AMD EPYC), summing to 48 min.", "PBEsol+U single point (28 atoms, 16 k-points, spin-polarised): 33 s on 4 vCPUs (AMD EPYC).", "PBEsol+U relaxation, 2 runs (28 atoms, spin-polarised): 26 s (84 k-points, 2 steps) and 27 s (16 k-points, 8 steps) on 16 vCPUs (AMD EPYC).", "PBEsol+U single point with band energies, 2 runs (28 atoms, 84 k-points, spin-polarised): 43 s (bands at 65 k-points) and 43 s (bands at 37 k-points) on 16 vCPUs (AMD EPYC).", "PBEsol+U DFPT permittivity and Born charges with their ground state (28 atoms, 40 k-points, 576-point k-mesh for the field's response in a reduced basis, spin-polarised): 23 min on 32 vCPUs (Intel Xeon).", "phono3py and FourPhonon, phonon Boltzmann transport with three-phonon scattering and randomly sampled four-phonon processes, after a fit of force constants to given forces (7 atoms, 1,805 three-phonon q-points): 4.0 min on 16 vCPUs (AMD EPYC).", "Together these used 27 vCPU-hours."]}}